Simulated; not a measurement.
{"formula": "Y4SbS3", "space_group": "Cmmm", "property": "relaxed structure and formation energy", "method": {"name": "r²SCAN", "program": "dft", "known_error": "On compounds other than oxides and halides in our tests, it missed measured formation enthalpies by 0.06 eV per atom and volumes by 1.6% on average. Its competing phases and elements may have used any of our builds. Put on one zero, their energies agreed within 0.13 meV per atom in nine of ten, but about one magnetic run in fifty ended in another state."}, "notes": ["A learned potential took the relaxation's first steps, and DFT finished it. No distortion of lower symmetry was looked for, except any that an order of spins or orbitals brings, so the crystal may be unstable against one.", "The values with spin–orbit coupling rest on a further run, with no atom moved. All the others leave it out.", "The hull is built from a list of measured and predicted phases of these elements, in the same method. Most of those were relaxed by a learned potential and then loosely by DFT, which in a few left the potential's cell as it was.", "In our tests the cohesive energies of 22 transition metals missed by 0.4 eV per atom on average, and a compound carries its elements' errors in proportion.", "The states at the Fermi level are averaged over about 0.1 eV.", "A label such as Y1 counts that element's sites, in the structure's order.", "The formation energy is relative to hcp Y (ferromagnetic in r²SCAN, unlike the real metal; the moments lower that metal by about 40 meV per Y atom), rhombohedral Sb and orthorhombic S₈.", "Our list of phases has no other structure of this formula, so none was compared."], "structure": {"cell": {"a": 8.113, "b": 11.422, "c": 4.022}, "sites": [["Y", "4g", 0.2275, 0, 0], ["Y", "4j", 0, 0.2394, 0.5], ["Sb", "2c", 0.5, 0, 0.5], ["S", "2d", 0, 0, 0.5], ["S", "4e", 0.25, 0.25, 0]], "relaxed_in": "r²SCAN", "before_relaxation": {"source": "a calculated one from the Alexandria database", "space_group": "Cmmm", "cell": {"a": 8.133, "b": 11.444, "c": 4.033}, "sites": [["Y", "4g", 0.2274, 0, 0], ["Y", "4j", 0, 0.2393, 0.5], ["Sb", "2c", 0.5, 0, 0.5], ["S", "2d", 0, 0, 0.5], ["S", "4e", 0.25, 0.25, 0]]}}, "values": {"formation_energy_eV_per_atom": -1.999, "energy_above_hull_meV_per_atom": 49, "cohesive_energy_eV_per_atom": 5.49, "band_gap_eV": 0.0, "states_at_fermi_level_per_eV_per_atom": 0.37, "unenhanced_sommerfeld_coefficient_mJ_per_K2_per_mol_of_atoms": 0.88, "density_g_per_cm3": 5.11, "volume_Å3_per_atom": 23.3, "magnetic_order": "none", "formation_energy_with_spin_orbit_eV_per_atom": -1.999, "band_gap_with_spin_orbit_eV": 0.0, "states_at_fermi_level_with_spin_orbit_per_eV_per_atom": 0.37, "dimensions_of_bonding": 3, "is_polar": false, "nearest_neighbours_Å": {"Y–S": 2.73, "Y–Sb": 2.98}, "neighbours": {"Y1": "4 S (2 at 2.73 and 2 at 2.86 Å), 2 Sb at 2.99 Å and 1 Y at 3.69 Å [YS₄, with angles of 92, 95 and 173°]", "Y2": "5 S (1 at 2.73 and 4 at 2.86 Å) and 1 Sb at 2.98 Å", "Sb": "6 Y (2 at 2.98 and 4 at 2.99 Å) [octahedron, angles 85 to 95°]", "S1": "6 Y at 2.73 Å", "S2": "6 Y at 2.86 Å"}, "lowest_mixture_of_other_formulas": [{"formula": "YS", "space_group": "Fm-3m", "share_of_atoms": 0.75, "formation_energy_eV_per_atom": -2.264, "structure_is_from": "the Materials Project"}, {"formula": "YSb", "space_group": "Fm-3m", "share_of_atoms": 0.25, "formation_energy_eV_per_atom": -1.399, "structure_is_from": "the Materials Project"}], "energy_above_that_mixture_meV_per_atom": 49}, "notes_on_the_results": {"notes": ["Through its 4 S, Y1 shares edges with 5 Y, and corners with 10 Y (Y–S–Y 95 to 180°). Through its 5 S, Y2 shares edges with 8 Y, and corners with 9 Y (Y–S–Y 95 to 180°). That count leaves out Sb.", "No lower state came from starting with parallel spins."]}, "run_times": {"relaxation_and_ground_state": ["The learned potential PET-MAD, first guess at the structure, which DFT may not use (8 atoms): 18 s on 4 vCPUs (AMD EPYC).", "r²SCAN single point, 5 runs (8 atoms): from 4 s (180 k-points, light settings) to 10 s (180 k-points, spin-polarised, light settings) on 4 vCPUs (AMD EPYC), summing to 37 s.", "r²SCAN relaxation (8 atoms, 224 k-points, 4 steps): 9 s on 16 vCPUs (Intel Xeon).", "r²SCAN single point with band energies (8 atoms, 240 k-points, bands at 185 k-points): 11 s on 16 vCPUs (Intel Xeon).", "r²SCAN single point with density of states (8 atoms, 96 k-points, 768-point k-mesh for the density of states): 10 s on 4 vCPUs (AMD EPYC).", "r²SCAN+SOC single point with density of states (8 atoms, 96 k-points, 768-point k-mesh for the density of states): 19 s on 16 vCPUs (Intel Xeon).", "Together these used 15 vCPU-minutes."]}}